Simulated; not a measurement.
{"formula": "GdRh3B2", "space_group": "P6/mmm", "property": "surface energy and work function", "of": {"face": "(1 1 -2 1)", "terminations": ["GdRh2B2, with Rh at 1.02 Å beneath it as cut", "Rh, with GdRh2B2 at 1.02 Å beneath it as cut"]}, "method": {"name": "r²SCAN on a slab", "program": "dft", "known_error": "In our r²SCAN tests on four faces of Fe and Ni, work functions were 0.25 to 1.0 eV too low, and Fe's mean surface energy matched measurement; other magnets' are untested."}, "notes": ["The slab was started in the crystal's magnetic order, and no other was tried at the face.", "The surface stress is rough: in our test on one face of a metal, it went from 0.8 to 1.9 N/m with the mesh and the thickness.", "The moments are sizes, for each element's outermost atoms, however deep those lie. Each is within a sphere whose radius is about 0.4 of its atom's shortest bond, so a change in that bond at the face changes the value by that alone.", "The slab's two sides differ, so its energy and stress are their means, and any pair of numbers is in the order of the terminations.", "The slab is bare and stoichiometric. A learned potential (PET-OMat, with Tb for Gd) chose its cut and starting positions, from which r²SCAN relaxed it, with its middle held. A reconstruction may have been missed, and no other thickness was tried.", "The remaining notes are on the crystal's structure and ground state.", "r²SCAN can choose the wrong magnetic order in a metal."], "values": {"mean_surface_energy_J_per_m2": 1.89, "work_function_eV": [4.11, 4.12], "mean_tensile_surface_stress_averaged_over_directions_N_per_m": 2.4, "outer_atoms_move_out_from_slab_middle_A": [{"B": 0.04, "Rh": -0.21, "Gd": 0.03}, {"Rh": -0.26}], "moment_within_spheres_of_topmost_atoms_μB": [{"Gd": 7.05}, {"Gd": 7.07}], "their_moment_within_spheres_in_the_crystal_μB": [{"Gd": 7.18}, {"Gd": 7.18}]}, "structure": {"cell": {"a": 5.461, "c": 3.055}, "sites": [["Gd", "1a", 0, 0, 0], ["Rh", "3g", 0.5, 0, 0.5], ["B", "2c", "1/3", "2/3", 0]], "relaxed_in": "r²SCAN", "starting_structure": "a measured one from the Crystallography Open Database", "slab": {"atoms": 36, "thickness_A": 12.2, "surface_cell": {"a": 6.26, "b": 6.26, "gamma": 98.2}}}, "ground_state": {"method": "r²SCAN", "program": "dft", "energy_above_hull_meV_per_atom": 2, "magnetic_order": "ferromagnetic"}, "notes_on_the_results": {"notes": ["The cut breaks 20.6 Gd–Rh (3.13 Å), 18.1 Rh–Rh (2.73 to 3.05 Å), 15.5 Rh–B (2.19 Å), 10.3 Gd–B (3.15 Å) and 2.6 Gd–Gd (3.05 Å) bonds per nm², for the two new faces together.", "Another cut of this face gives 1.88 J/m²."]}, "run_times": {"this_property": ["The learned potential PET-OMat, first guess at the structure, which DFT may not use (6 atoms): 11 s on 4 vCPUs (AMD EPYC).", "The learned potential PET-OMat, screening and relaxations of candidate slabs, 3 runs (at most 96 atoms): from 28 s (1 face) to 2.9 min (11 faces) on 16 vCPUs, summing to 3.9 min.", "r²SCAN relaxation in a fixed cell, 6 runs (spin-polarised, cell with vacuum): from 25 s (24 atoms, 49 k-points, 6 steps) to 8.9 min (72 atoms, 20 k-points, 8 steps) on 16 vCPUs, summing to 24 min.", "r²SCAN single point, 8 runs (spin-polarised): from 50 s (24 atoms, 100 k-points, cell with vacuum) to 6.7 min (48 atoms, 60 k-points, cell with vacuum) on 16 vCPUs, summing to 24 min.", "r²SCAN single point, 3 runs (6 atoms, spin-polarised): from 37 s (2,200 k-points) to 2.1 min (2,592 k-points) on 4 vCPUs (Intel Xeon), summing to 4.5 min.", "Together these used 14 vCPU-hours.", "These runs were for 6 cuts of its faces together."]}}